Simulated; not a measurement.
{"formula": "V3O5F", "space_group": "P-1", "property": "relaxed structure and formation energy", "method": {"name": "r²SCAN+U (U = 1 eV on V)", "program": "dft", "known_error": "On oxides and halides with a U in our tests, it missed measured formation enthalpies by 0.03 eV per atom and volumes by 1% on average. Its competing phases and elements may have used any of our builds. Put on one zero, their energies agreed within 0.13 meV per atom in nine of ten, but about one magnetic run in fifty ended in another state."}, "notes": ["A learned potential took the relaxation's first steps, and DFT finished it. No distortion of lower symmetry was looked for, except any that an order of spins or orbitals brings, so the crystal may be unstable against one.", "The hull is built from a list of measured and predicted phases of these elements, in the same method. Most of those were relaxed by a learned potential and then loosely by DFT, which in a few left the potential's cell as it was.", "The energies of the metals with a U, and of O₂, F₂ and Cl₂, each have a shift that is fitted to measured formation enthalpies.", "In our tests on fluorides of Cr and Co, the method favoured the metal's higher valence by about 0.2 eV per metal atom, which bears on the energy above the hull.", "A label such as V1 counts that element's sites, in the structure's order.", "The crystal's structure is within 0.1 Å of space group C2/m.", "The formation energy is relative to V's fitted energy, O₂'s fitted energy and F₂'s fitted energy.", "In our tests on oxides, the gap in r²SCAN with a U missed measured ones by 0.5 eV on average, and was about as often too wide as too narrow.", "r²SCAN+U can choose the wrong magnetic order, or give one to a crystal that really has none.", "With a U, an order of the d orbitals can distort a crystal far more than it really does."], "caution": "Some of these results are doubtful; see the notes after them.", "values": {"formation_energy_eV_per_atom": -2.606, "energy_above_hull_meV_per_atom": 0, "band_gap_eV": 0.49, "gap_is_direct": true, "least_direct_gap_eV": 0.49, "density_g_per_cm3": 4.52, "volume_Å3_per_atom": 10.27, "magnetic_order": "ferromagnetic", "kind_of_order_is_decided_in_this_method": true, "net_moment_μB_per_formula_unit": 4.0, "dimensions_of_bonding": 3, "is_polar": false, "nearest_neighbours_Å": {"V–O": 1.72, "V–F": 2.0}, "neighbours": {"V1": "4 O (2 at 1.91 and 2 at 1.99 Å) and 2 F at 2.00 Å [VO₄F₂ octahedron, angles 82 to 98°]", "V2": "6 O (2 at 2.00, 2 at 2.01 and 2 at 2.06 Å) [VO₆ octahedron, angles 77 to 103°]", "V3": "5 O at 1.82 to 2.04 Å and 1 F at 2.11 Å [VO₅F octahedron, uneven bonds, angles 78 to 100°]", "V4": "5 O (1 at 1.72 and 4 at 1.93 to 1.95 Å) and 1 F at 2.23 Å [VO₅F octahedron, uneven bonds, angles 77 to 99°]", "O1": "3 V (1 at 1.72, 1 at 1.99 and 1 at 2.04 Å)", "O2, O3, O4 and O5": "3 V at 1.82 to 2.06 Å", "F": "3 V (1 at 2.00, 1 at 2.11 and 1 at 2.23 Å)"}, "shortest_distances_of_other_pairs_Å": {"V–V": 2.8}, "lowest_mixture_of_other_formulas": [{"formula": "V2O3F", "space_group": "Imma", "share_of_atoms": 0.667, "formation_energy_eV_per_atom": -2.67, "structure_is_from": "the Materials Project"}, {"formula": "VO2", "space_group": "P2_1/c", "share_of_atoms": 0.333, "formation_energy_eV_per_atom": -2.465, "structure_is_from": "our own calculations"}], "energy_above_that_mixture_meV_per_atom": -4}, "structure": {"cell": {"a": 4.52, "b": 4.526, "c": 9.046, "alpha": 90.06, "beta": 90.36, "gamma": 92.91}, "sites": [["V", "1a", 0, 0, 0], ["V", "1h", 0.5, 0.5, 0.5], ["V", "2i", 0.0058, 0.9988, 0.6546], ["V", "2i", 0.4586, 0.5416, 0.8357], ["O", "2i", 0.194, 0.802, 0.8321], ["O", "2i", 0.1945, 0.807, 0.5009], ["O", "2i", 0.2912, 0.2935, 0.6771], ["O", "2i", 0.3008, 0.3004, 0.3262], ["O", "2i", 0.3056, 0.3065, 0], ["F", "2i", 0.2051, 0.8013, 0.1659]], "relaxed_in": "r²SCAN+U (U = 1 eV on V)", "before_relaxation": {"source": "a calculated one from the Materials Project", "space_group": "C2/m", "cell": {"a": 6.73, "b": 6.436, "c": 8.986, "beta": 90.25}, "sites": [["V", "2a", 0, 0, 0], ["V", "2d", 0, 0.5, 0.5], ["V", "4i", 0.0095, 0, 0.3489], ["V", "4i", 0.4601, 0, 0.1672], ["O", "4g", 0, 0.3077, 0], ["O", "4i", 0.1939, 0, 0.1718], ["O", "4i", 0.2055, 0, 0.4976], ["O", "8j", 0.0035, 0.3041, 0.6665], ["F", "4i", 0.1987, 0, 0.8277]]}}, "notes_on_the_results": {"notes": ["The crystal's relaxation began in space group C2/m with 18 atoms in the primitive cell, and didn't keep that symmetry.", "Through its 4 O and 2 F, V1 shares edges with 2 V, and corners with 8 V (V–O/F–V 128 to 131°). Through its 6 O, V2 shares edges with 2 V, and corners with 8 V (V–O–V 123 to 132°). Through their 5 O and 1 F, V3 and V4 each share edges with 2 V, and corners with 8 V (V–O/F–V 123 to 138°).", "Another structure of this formula, one from the Materials Project in space group Pmn2_1, lies 3 meV per atom below the crystal, which counts as a tie, and has nearly the same volume.", "The gap depends on the magnetic order: on the k-points of the final runs in r²SCAN+U, an order with opposed spins at +16.5 meV per V has a gap about 0.3 eV wider than the given order's.", "Occupations of the d shells' natural orbitals, out of 1 for each spin, with U = 1 eV on V: V1, majority 0.98, 0.89, 0.30, 0.20, 0.17 and minority 0.24, 0.17, 0.11, 0.08, 0.05; V2, majority 0.97, 0.89, 0.30, 0.22, 0.16 and minority 0.22, 0.20, 0.10, 0.07, 0.06; V3, majority 0.98, 0.37, 0.31, 0.27, 0.26 and minority 0.29, 0.25, 0.17, 0.16, 0.08; V4, majority 0.95, 0.35, 0.32, 0.29, 0.27 and minority 0.27 × 2, 0.18, 0.17, 0.09.", "The electrons with a U may settle in several states, and this is the lowest that a search found in this cell. The orbitals with a U have less symmetry than the starting structure, and the atoms were free to follow.", "The band gap is direct, at the zone-boundary point k = (0.5, 0, −0.5). Both edges of the gap belong to the majority spin. Here k is in the reciprocal axes of the conventional cell."]}, "run_times": {"relaxation_and_ground_state": ["The learned potential PET-OMat, first guess at the structure, which DFT may not use (18 atoms): 7 s on 4 vCPUs (Intel Xeon).", "r²SCAN+U single point, 5 runs (18 atoms): from 23 s (64 k-points, light settings) to 61 s (50 k-points, spin-polarised) on 4 vCPUs (Intel Xeon), summing to 2.6 min.", "r²SCAN+U single point, 41 runs (spin-polarised): from 9 s (18 atoms, 64 k-points, light settings) to 84 s (36 atoms, 128 k-points) on 16 vCPUs, summing to 16 min.", "r²SCAN+U search for the lowest filling of the orbitals, 3 runs (18 atoms, 16 k-points, spin-polarised, light settings): 24 s to 4.4 min each on 4 vCPUs (Intel Xeon), summing to 6.4 min.", "r²SCAN+U relaxation, 15 runs (spin-polarised): from 26 s (18 atoms, 100 k-points, 3 steps) to 8.0 min (72 atoms, 30 k-points, 10 steps) on 16 vCPUs, summing to 28 min.", "r²SCAN+U single point with band energies, 3 runs (18 atoms, 256 k-points, spin-polarised): from 18 s (bands at 68 k-points) to 56 s (bands at 334 k-points) on 16 vCPUs, summing to 1.7 min.", "Together these used 13 vCPU-hours."]}}